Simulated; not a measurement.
{"formula": "BaNiAs2", "space_group": "Fmm2", "property": "optical response and colour of a metal", "method": {"name": "r²SCAN", "program": "dft", "known_error": "In our tests on 21 metals, its reflectance near 633 nm missed the measured one by 4 percentage points in the median, but by 19 to 28 in copper, TiN and AuAl₂, and in an earlier test by 38 in VN."}, "notes": ["The spectrum is that of independent particles, without local fields or spin–orbit coupling. The free electrons' damping isn't calculated, but taken as 0.1 eV. The transitions between bands are smeared by 0.1 eV, and their lifetimes, which would smooth peaks and dips, are left out.", "A reflectance is a flat surface's at normal incidence, and the colour is that of its mirror reflection in daylight. They and ε are means over polarisations. The film is free-standing and has that mean ε, and the sunlight is AM1.5G. The sphere is far smaller than the wavelength, and a value for a range is a mean over photon energy. The dip is the lowest clear local minimum from 390 to 750 nm, and its place is only rough.", "The lowest plasmon is taken as the first energy at which ε₁ rises through zero with an ε₂ under 2, or under 5 if that zero is sharp. The strongest peak of energy loss can lie far higher. Over 8 eV ε₁ often grazes zero, so the plasmon can be many eV wide, and another zero could have counted. Its energy hasn't been tested against measurement."], "caution": "The crystal's structure or ground state is in some doubt; see the notes after the results.", "structure": {"cell": {"a": 5.953, "b": 22.293, "c": 5.715}, "sites": [["Ba", "8c", 0, 0.1179, 0], ["Ni", "8b", 0.25, 0.25, 0.2487], ["As", "8c", 0, 0.2, 0.4986], ["As", "8d", 0.2075, 0, 0.2846]], "relaxed_in": "r²SCAN", "starting_structure": "a calculated one from the Alexandria database"}, "values": {"unscreened_plasma_energy_of_free_electrons_eV": 3.27, "least_unscreened_plasma_energy_over_polarisations_eV": 0.88, "polarisation_of_plasmon_and_onset": "along c", "lowest_plasmon_eV": 12.67, "interband_onset_eV": null, "reflectance_percent": {"450 nm": 37, "550 nm": 36, "633 nm": 41, "650 nm": 41}, "permittivity_at_633_nm": {"ε1": 2.3, "ε2": 8.5}, "dip_in_reflectance": {"wavelength_nm": 520, "reflectance_percent": 35}, "interband_ε2": {"0.5 eV": 23, "0.75 eV": 19, "1 eV": 15, "1.25 eV": 13, "1.5 eV": 12, "2 eV": 8.4, "3 eV": 8.3, "5 eV": 7.7}, "colour_CIELAB": {"L*": 68, "a*": 4, "b*": 1, "C*": 4}, "sunlight_absorbed_by_an_opaque_piece_percent": 56, "daylight_through_a_10_nm_film_percent": 49, "width_of_hyperbolic_range_eV": 0.6, "absorption_of_a_small_sphere_in_water_um2_per_um3": {"400 to 700 nm": 17, "700 to 1350 nm": 7.0}, "mean_interband_ε2_from_800_to_2500_nm": 16}, "ground_state": {"method": "r²SCAN", "program": "dft", "energy_above_hull_meV_per_atom": 54, "magnetic_order": "none"}, "notes_on_the_results": {"notes": ["The free electrons' plasma energy is 3.27 eV (3.9 along a, 0.9 along b and 4.0 along c). The plasmon is given for light polarised along c, where the crystal conducts best. That polarisation's ε₁ first rises through zero at 3.48 eV, but with an ε₂ of 5.6 that is too damped to count as a plasmon. The lowest zero that is sharp, or has little loss, is the plasmon at 12.67 eV.", "Up to 8 eV, the mean ε₂ of the transitions between bands has local peaks of 9.4 at 3.2 eV and 8.4 at 5.4 eV. For light polarised along c, the ε₂ of the transitions between bands is already over 1 at 0.3 eV, the lowest energy that is looked at, so no onset is given. A clear window, in which it stays under 1 just above the plasmon, is looked for only where the plasmon lies under 5 eV.", "At 633 nm, by axis, ε is 6.4 + 7.3i along a, 7.5 + 7.1i along b and −7.1 + 11i along c. Depending on the polarisation, it reflects 31% along a, 31% along b and 61% along c, a contrast of 30 points.", "The absorption of a small sphere of it in water has no strong, clear peak between 0.5 and 5 eV, but rises to 54 μm² per μm³ by 5 eV. The sphere's plasmon needs ε₁ near −3.5 and a small ε₂.", "From 0.3 eV, the lowest energy that is looked at, to 0.90 eV the crystal is hyperbolic: ε₁ is negative for one polarisation and positive for another, and in both larger in size than ε₂. The loss matters least at 0.42 eV, where ε is −74 + 33i along a, 12 + 5.3i along b and −52 + 74i along c. Its upper end is set by the negative ε₁, and just beyond it ε is −7.3 + 7.6i along a.", "The remaining notes are on the crystal's structure and ground state.", "Another structure of this formula, one built by analogy with a form of BaPdAs₂, in space group Cmcm, lies 21 meV per atom below the crystal."]}, "run_times": {"this_property": ["r²SCAN single point with independent-particle optics (8 atoms, 351 k-points, 134 bands, k·p interpolation between the k-points): 4.3 min on 4 vCPUs (AMD EPYC)."]}}